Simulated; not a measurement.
{"formula": "VMnFeIr", "space_group": "F-43m", "property": "Bader charges", "method": {"name": "r²SCAN, with Bader's analysis of the density", "program": "our DFT code", "known_error": "In our tests on over 100 crystals, our DFT code's and VASP's mean charges of an element differed by 0.01 e in the median, and by about 0.3 e at most, in perchlorates, where our DFT code's match a calculation with all the electrons."}, "notes": ["A Bader charge is not an oxidation state: in a salt it's usually smaller, and in an alloy it also counts how the atoms share the space.", "Our own script averages the atoms' charges, and gives any maximum of the density on a bond between two like atoms of a non-metal or metalloid to those atoms.", "Electrons between the atoms, as in an electride, count as an atom's unless the density has a maximum there.", "The values leave out spin–orbit coupling.", "The remaining notes are on the crystal's structure and ground state.", "r²SCAN puts the magnetic metals Cr, Fe and Co too low in energy beside many of their compounds, so one that has been made can seem unstable, most of all where that element is among its competing phases.", "r²SCAN can give a metal moments that are too large, or that the real one lacks, and can choose the wrong order."], "structure": {"cell": {"a": 5.94}, "sites": [["V", "4a", 0, 0, 0], ["Mn", "4b", 0.5, 0.5, 0.5], ["Fe", "4c", 0.25, 0.25, 0.25], ["Ir", "4d", 0.75, 0.75, 0.75]], "relaxed_in": "r²SCAN", "starting_structure": "a calculated one from the Alexandria database"}, "values": {"mean_charges_e": {"V": 1.17, "Mn": 0.61, "Fe": -0.09, "Ir": -1.69}, "mean_basin_volumes_Å3": {"V": 9.4, "Mn": 10.3, "Fe": 12.3, "Ir": 20.4}}, "ground_state": {"method": "r²SCAN", "program": "our DFT code", "energy_above_hull_meV_per_atom": 94, "magnetic_order": "ferrimagnetic"}, "run_times": {"this_property": ["Our DFT code, r²SCAN single point with Bader charges (4 atoms, 16×16×16 k-mesh, spin-polarised): 84 s on 4 vCPUs (Intel Xeon)."]}}